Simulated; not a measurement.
{"material": "amorphous SiZrO₄ on InGaSb₂", "family": "amorphous insulators on silicon, germanium and other cubic channels", "design": {"channel": "InGaSb2", "host": "Si", "guest": "Zr", "share": 0.5, "nitrogen": 0}, "what": "one periodic stack of amorphous SiZrO₄ and InGaSb₂(001), with two interfaces", "formula": "Ga24In24Zr29O128Sb40Si29", "method": "A stack is periodic, with two abrupt interfaces on InGaSb₂(001), and has no native oxide, interlayer, hydrogen or fixed charge. Both of the channel's faces end in Ga and In. The insulator has just enough extra anions to take the electrons of the faces' cut bonds. The channel is an unstrained, ordered cell of eight atoms, and not a random alloy. The insulator was melted and quenched between the faces by the learned potential PET-MAD, with every mass set to 25 u, under restraints that keep the channel whole, its back bonds free of anions, the anions apart and the film unpolarised. Then r²SCAN relaxed it for up to about eight steps at one k-point, with the channel's inner planes held, and lined up the two sides by the potentials at their atoms. The insulator's edges are medians over 6 cells of the glass alone, which PET-MAD quenched and r²SCAN relaxed. They are from PBE0 with 1/ε∞ of exact exchange, in one snapshot of PET-MAD's zero-point and 300 K vibrations. The channel's edges are HSE06's at r²SCAN's lattice, with the valence edge raised as spin–orbit coupling raises r²SCAN's. The code is our DFT code, but for the channel's lattice and spin–orbit shift and the glass's ε∞, which are VASP's.", "check_against_measurements": {"summary": "This method failed its check, against internal photoemission from one group on 12 channels and photoemission from seven groups on silicon. Between channels, a change in the insulator's conduction edge over the channel's valence edge was 0.68 eV off (root mean square), where 0.5 was allowed and predicting no change gives 0.70. A change of insulator was 0.69 eV off for electrons, against 0.64, and 0.87 for holes, against 0.92. Without silica, both were about twice as far off as predicting no change. Against internal photoemission, the conduction edges of insulators other than silica lay 0.5 eV too low on silicon, on average, and 0.5 eV too high on germanium. Barriers for holes were 0.7 eV too high on average, and Al₂O₃'s and HfO₂'s on silicon 0.9 to 2.3 eV too high. Nine of the alloy channels weren't compared, SiGe among them. The channel's gap, which the barrier for electrons subtracts, is unchecked, as are the density, the permittivity and the bonds.", "properties": {}}, "caveats": ["The potential feels no long-range field, and it sets where the ions near the interface end up, and so the interface's dipole. Melting eight pairs again in r²SCAN moved their mean barriers by up to 0.7 eV, and the standard errors leave that out.", "A stack has a gap if r²SCAN gives it over 0.3 eV at its one k-point. The others are averaged in, and the mean is unsound if they are the majority.", "By our own rule, a cell is partly crystallised if its cations' strongest Bragg peak is over half a perfect crystal's. Glassy ones have 0.15 to 0.4 of it, and some lie between.", "The hybrid's gaps of these glasses can miss those of real films by about 2 eV either way. Silica's is 9.9 eV against a measured 8.9 (Afanas'ev and Stesmans, 2000)."], "caution": "Some of these results are doubtful; see the notes after them.", "this_stack": {"electron_barrier_ev": 3.144, "hole_barrier_ev": 4.044, "r2scan_gap_at_one_k_point_ev": 1.034}, "mean_of_all_stacks": {"electron_barrier_ev": 3.239, "hole_barrier_ev": 3.949, "percent_with_a_gap": 100.0}, "partly_crystallised": false, "strongest_bragg_peak_of_the_cations": 0.167, "mean_atom_of_the_channel_faces": {"bonds_to_insulator_anions": 2.062, "bonds_to_insulator_cations": 0.0, "bonds_along_the_face": 0.0, "share_with_under_four_bonds": 0.062}, "largest_force_left_ev_angstrom": 0.034, "quench_ps": 13.8, "structure_from_learned_potential": {"lattice_angstrom": [[12.697, 0.0, 0.0], [0.0, 12.697, 0.0], [0.0, 0.0, 34.191]], "sites_fractional": [["Ga", 0.9632, 0.966, 0.4714], ["In", 0.2675, 0.2787, 0.4558], ["Ga", 0.0334, 0.5593, 0.4751], ["In", 0.2902, 0.7895, 0.4628], ["Ga", 0.4924, 0.9937, 0.4606], ["In", 0.7041, 0.1864, 0.4583], ["Ga", 0.4871, 0.4811, 0.4556], ["In", 0.7481, 0.7719, 0.4594], ["Sb", 0.1094, 0.4017, 0.4225], ["Sb", 0.3836, 0.1278, 0.4156], ["Sb", 0.114, 0.8774, 0.4233], ["Sb", 0.3825, 0.6286, 0.4159], ["Sb", 0.6174, 0.3592, 0.4157], ["Sb", 0.8901, 0.1191, 0.4215], ["Sb", 0.6085, 0.878, 0.412], ["Sb", 0.8874, 0.6308, 0.4229], ["Ga", 0.003, 0.2577, 0.3752], ["In", 0.2444, 0.9997, 0.3728], ["Ga", 0.0023, 0.7516, 0.3736], ["In", 0.2473, 0.5019, 0.3712], ["Ga", 0.4981, 0.2466, 0.3689], ["In", 0.7556, 0.0041, 0.3715], ["Ga", 0.4988, 0.7471, 0.3692], ["In", 0.7539, 0.5002, 0.3741], ["Sb", 0.1164, 0.125, 0.3249], ["Sb", 0.3836, 0.375, 0.3249], ["Sb", 0.1164, 0.625, 0.3249], ["Sb", 0.3836, 0.875, 0.3249], ["Sb", 0.6164, 0.125, 0.3249], ["Sb", 0.8836, 0.375, 0.3249], ["Sb", 0.6164, 0.625, 0.3249], ["Sb", 0.8836, 0.875, 0.3249], ["Ga", 0.0, 0.0, 0.2785], ["In", 0.25, 0.25, 0.2785], ["Ga", 0.0, 0.5, 0.2785], ["In", 0.25, 0.75, 0.2785], ["Ga", 0.5, 0.0, 0.2785], ["In", 0.75, 0.25, 0.2785], ["Ga", 0.5, 0.5, 0.2785], ["In", 0.75, 0.75, 0.2785], ["Sb", 0.1164, 0.375, 0.2321], ["Sb", 0.3836, 0.125, 0.2321], ["Sb", 0.1164, 0.875, 0.2321], ["Sb", 0.3836, 0.625, 0.2321], ["Sb", 0.6164, 0.375, 0.2321], ["Sb", 0.8836, 0.125, 0.2321], ["Sb", 0.6164, 0.875, 0.2321], ["Sb", 0.8836, 0.625, 0.2321], ["Ga", 0.0, 0.25, 0.1857], ["In", 0.25, 0.0, 0.1857], ["Ga", 0.0, 0.75, 0.1857], ["In", 0.25, 0.5, 0.1857], ["Ga", 0.5, 0.25, 0.1857], ["In", 0.75, 0.0, 0.1857], ["Ga", 0.5, 0.75, 0.1857], ["In", 0.75, 0.5, 0.1857], ["Sb", 0.1164, 0.125, 0.1393], ["Sb", 0.3836, 0.375, 0.1393], ["Sb", 0.1164, 0.625, 0.1393], ["Sb", 0.3836, 0.875, 0.1393], ["Sb", 0.6164, 0.125, 0.1393], ["Sb", 0.8836, 0.375, 0.1393], ["Sb", 0.6164, 0.625, 0.1393], ["Sb", 0.8836, 0.875, 0.1393], ["Ga", 0.9937, 0.0107, 0.0923], ["In", 0.2506, 0.2484, 0.0897], ["Ga", 0.0001, 0.502, 0.0942], ["In", 0.2581, 0.7431, 0.0885], ["Ga", 0.5014, 0.0012, 0.0947], ["In", 0.7563, 0.2406, 0.0897], ["Ga", 0.5044, 0.499, 0.0922], ["In", 0.7435, 0.7559, 0.0937], ["Sb", 0.1367, 0.4075, 0.0461], ["Sb", 0.3934, 0.1213, 0.047], ["Sb", 0.1138, 0.8814, 0.0482], ["Sb", 0.4124, 0.6316, 0.0396], ["Sb", 0.6053, 0.3621, 0.0478], ["Sb", 0.9102, 0.1437, 0.0403], ["Sb", 0.6256, 0.8942, 0.0474], ["Sb", 0.8759, 0.6221, 0.0514], ["Ga", 0.0295, 0.3505, 0.9853], ["In", 0.2495, 0.0074, 0.0012], ["Ga", 0.9704, 0.7714, 0.0106], ["In", 0.2952, 0.4955, 0.9902], ["Ga", 0.4597, 0.2622, 0.9919], ["In", 0.7776, 0.0032, 0.0011], ["Ga", 0.5471, 0.763, 0.9953], ["In", 0.7669, 0.4672, 0.0083], ["O", 0.9756, 0.11, 0.6346], ["O", 0.9813, 0.5454, 0.5242], ["O", 0.6995, 0.7812, 0.517], ["O", 0.2015, 0.2277, 0.6575], ["O", 0.7417, 0.8973, 0.6744], ["O", 0.2623, 0.5012, 0.9263], ["O", 0.1888, 0.4132, 0.5999], ["O", 0.016, 0.7546, 0.8964], ["Si", 0.6194, 0.7602, 0.554], ["O", 0.409, 0.5678, 0.8718], ["O", 0.5247, 0.579, 0.681], ["Zr", 0.0497, 0.1936, 0.6755], ["O", 0.8228, 0.5636, 0.8694], ["Si", 0.7777, 0.7779, 0.9528], ["Zr", 0.3929, 0.8677, 0.6527], ["Zr", 0.6084, 0.39, 0.9224], ["O", 0.8589, 0.341, 0.563], ["O", 0.6616, 0.4164, 0.7111], ["O", 0.6709, 0.7267, 0.9703], ["O", 0.859, 0.9515, 0.6013], ["O", 0.4979, 0.8273, 0.7765], ["O", 0.6908, 0.0728, 0.7941], ["O", 0.4022, 0.2008, 0.6035], ["Si", 0.6261, 0.1629, 0.7726], ["O", 0.7109, 0.4915, 0.9495], ["Zr", 0.4751, 0.3002, 0.8459], ["O", 0.293, 0.8192, 0.7544], ["O", 0.147, 0.9157, 0.8927], ["Zr", 0.2901, 0.2982, 0.7153], ["Si", 0.5059, 0.539, 0.8422], ["Zr", 0.9691, 0.6332, 0.5707], ["O", 0.4908, 0.4513, 0.5478], ["Zr", 0.1461, 0.8231, 0.7307], ["Zr", 0.9524, 0.7659, 0.7949], ["O", 0.6554, 0.2432, 0.5837], ["O", 0.0279, 0.0971, 0.7174], ["Si", 0.4382, 0.9092, 0.9372], ["O", 0.542, 0.8702, 0.6363], ["O", 0.7947, 0.7099, 0.8109], ["Si", 0.5888, 0.5285, 0.5355], ["O", 0.059, 0.8127, 0.6829], ["O", 0.6287, 0.0332, 0.8843], ["O", 0.3386, 0.3397, 0.9825], ["Si", 0.8299, 0.5903, 0.8239], ["Si", 0.525, 0.6588, 0.7169], ["O", 0.8542, 0.1651, 0.8868], ["O", 0.9546, 0.602, 0.8091], ["O", 0.6397, 0.7045, 0.7326], ["Si", 0.3754, 0.4793, 0.9047], ["O", 0.2187, 0.1202, 0.9016], ["Zr", 0.7572, 0.4205, 0.5963], ["Si", 0.2132, 0.4223, 0.5541], ["Zr", 0.631, 0.764, 0.7982], ["O", 0.8123, 0.9647, 0.8379], ["O", 0.5127, 0.8245, 0.5497], ["Zr", 0.804, 0.008, 0.8944], ["Si", 0.3785, 0.0538, 0.8248], ["O", 0.3761, 0.3628, 0.6621], ["O", 0.0626, 0.4269, 0.7781], ["O", 0.4942, 0.0037, 0.8284], ["O", 0.1248, 0.6911, 0.5672], ["O", 0.8373, 0.8987, 0.4825], ["O", 0.7738, 0.2963, 0.6371], ["O", 0.0079, 0.5535, 0.9198], ["O", 0.1412, 0.3283, 0.852], ["O", 0.3197, 0.3438, 0.5528], ["Zr", 0.138, 0.7922, 0.6344], ["Zr", 0.676, 0.9371, 0.623], ["O", 0.5867, 0.6384, 0.5595], ["O", 0.1429, 0.6527, 0.4869], ["O", 0.3512, 0.1564, 0.7127], ["Zr", 0.8506, 0.4859, 0.9187], ["O", 0.3636, 0.3651, 0.8825], ["O", 0.1159, 0.1731, 0.562], ["O", 0.9103, 0.7962, 0.7419], ["O", 0.6932, 0.9988, 0.5587], ["O", 0.4515, 0.4613, 0.8072], ["O", 0.3147, 0.9561, 0.9337], ["O", 0.4613, 0.6043, 0.7531], ["O", 0.4013, 0.4125, 0.7328], ["O", 0.6279, 0.8529, 0.8437], ["O", 0.0583, 0.1444, 0.7898], ["Si", 0.3916, 0.5028, 0.7662], ["Zr", 0.3688, 0.8853, 0.5496], ["O", 0.4969, 0.2437, 0.5265], ["O", 0.4524, 0.7645, 0.7055], ["O", 0.2436, 0.538, 0.5385], ["Si", 0.2424, 0.998, 0.8948], ["O", 0.4749, 0.8891, 0.8925], ["O", 0.3962, 0.9079, 0.4855], ["O", 0.5935, 0.0783, 0.4853], ["O", 0.5747, 0.5508, 0.4889], ["O", 0.6981, 0.4729, 0.5464], ["O", 0.123, 0.3377, 0.943], ["O", 0.2514, 0.8138, 0.6772], ["Si", 0.433, 0.3506, 0.5284], ["Si", 0.4466, 0.084, 0.6076], ["O", 0.5989, 0.2659, 0.801], ["O", 0.5733, 0.4437, 0.8632], ["O", 0.4159, 0.1783, 0.9466], ["O", 0.5255, 0.1186, 0.7499], ["O", 0.126, 0.3649, 0.5269], ["Zr", 0.604, 0.1269, 0.5451], ["O", 0.3007, 0.9885, 0.8527], ["Si", 0.0916, 0.2395, 0.5222], ["O", 0.8328, 0.6798, 0.6751], ["O", 0.5928, 0.2736, 0.9635], ["O", 0.9719, 0.5273, 0.6865], ["O", 0.9329, 0.2977, 0.6851], ["Zr", 0.9911, 0.409, 0.7226], ["Si", 0.0142, 0.05, 0.7616], ["O", 0.4194, 0.9549, 0.7182], ["O", 0.8508, 0.84, 0.9872], ["O", 0.0832, 0.9419, 0.7603], ["O", 0.9652, 0.2336, 0.5111], ["O", 0.5709, 0.6343, 0.8252], ["O", 0.7341, 0.8817, 0.7693], ["Si", 0.41, 0.0716, 0.7397], ["O", 0.6126, 0.245, 0.6687], ["Zr", 0.7758, 0.7902, 0.712], ["O", 0.7593, 0.8643, 0.9198], ["O", 0.2671, 0.2842, 0.7736], ["O", 0.012, 0.8623, 0.8346], ["O", 0.95, 0.9562, 0.9021], ["O", 0.3888, 0.177, 0.8358], ["Si", 0.8717, 0.0759, 0.6112], ["O", 0.8899, 0.0247, 0.77], ["O", 0.8352, 0.3005, 0.8285], ["O", 0.8995, 0.7568, 0.5539], ["Si", 0.9195, 0.6076, 0.6545], ["Zr", 0.2925, 0.3001, 0.6196], ["Zr", 0.5795, 0.1258, 0.9324], ["Si", 0.6704, 0.2019, 0.6286], ["O", 0.0153, 0.6672, 0.6303], ["O", 0.7579, 0.5073, 0.8001], ["O", 0.5755, 0.0904, 0.6179], ["O", 0.8783, 0.1345, 0.5696], ["Si", 0.8543, 0.2858, 0.8757], ["O", 0.7275, 0.0769, 0.9493], ["O", 0.3939, 0.3851, 0.4832], ["Si", 0.1995, 0.6575, 0.5304], ["Zr", 0.1272, 0.5653, 0.7989], ["O", 0.3773, 0.0175, 0.6377], ["Si", 0.8612, 0.2326, 0.5399], ["O", 0.2707, 0.535, 0.7757], ["O", 0.5644, 0.2479, 0.8887], ["O", 0.4543, 0.032, 0.5633], ["O", 0.047, 0.7095, 0.9713], ["O", 0.1598, 0.1911, 0.4869], ["O", 0.0974, 0.7081, 0.771], ["Zr", 0.8175, 0.89, 0.545], ["Zr", 0.1029, 0.0126, 0.5619], ["O", 0.3439, 0.0471, 0.7792], ["O", 0.7146, 0.221, 0.7454], ["Zr", 0.7444, 0.3577, 0.7889], ["O", 0.9841, 0.971, 0.5254], ["O", 0.1461, 0.5492, 0.8537], ["O", 0.3196, 0.8238, 0.603], ["O", 0.7017, 0.8073, 0.5871], ["O", 0.9019, 0.4091, 0.9728], ["Zr", 0.1305, 0.2825, 0.7975], ["Si", 0.0296, 0.8765, 0.8813], ["O", 0.4732, 0.4702, 0.9355], ["Si", 0.558, 0.9432, 0.8626], ["O", 0.7587, 0.1005, 0.6344], ["O", 0.4381, 0.8051, 0.9637], ["O", 0.1939, 0.1481, 0.9819], ["O", 0.5145, 0.9966, 0.9562], ["Zr", 0.2599, 0.228, 0.9421], ["Si", 0.9886, 0.6776, 0.9318], ["Si", 0.4121, 0.8404, 0.7432], ["O", 0.1032, 0.9224, 0.6089], ["O", 0.8497, 0.3756, 0.7454], ["O", 0.2305, 0.964, 0.5395], ["O", 0.9505, 0.3703, 0.8885], ["O", 0.8688, 0.5437, 0.6148], ["Si", 0.7835, 0.9846, 0.7929], ["O", 0.6177, 0.4419, 0.626], ["O", 0.8574, 0.6755, 0.9398], ["Zr", 0.1106, 0.4348, 0.8929], ["O", 0.2935, 0.7435, 0.5232], ["Zr", 0.7578, 0.3036, 0.6967], ["Zr", 0.5386, 0.4226, 0.6728], ["O", 0.7516, 0.2016, 0.5163], ["O", 0.7611, 0.3537, 0.8984], ["O", 0.1225, 0.3157, 0.7171]]}, "structure_after_r2scan": {"lattice_angstrom": [[12.697, 0.0, 0.0], [0.0, 12.697, 0.0], [0.0, 0.0, 34.191]], "sites_fractional": [["Ga", 0.9618, 0.9637, 0.473], ["In", 0.2626, 0.2725, 0.4576], ["Ga", 0.0261, 0.5508, 0.4742], ["In", 0.2852, 0.7852, 0.4627], ["Ga", 0.4876, 0.9906, 0.4603], ["In", 0.7041, 0.1869, 0.4583], ["Ga", 0.4846, 0.4785, 0.4565], ["In", 0.7467, 0.7712, 0.4598], ["Sb", 0.1068, 0.3948, 0.4228], ["Sb", 0.3809, 0.1275, 0.4161], ["Sb", 0.1107, 0.8749, 0.4242], ["Sb", 0.3817, 0.627, 0.417], ["Sb", 0.6144, 0.3574, 0.4164], ["Sb", 0.8884, 0.1158, 0.422], ["Sb", 0.605, 0.8738, 0.4127], ["Sb", 0.8846, 0.6308, 0.4228], ["Ga", 0.0007, 0.2538, 0.3744], ["In", 0.2421, 0.9978, 0.3732], ["Ga", 0.0008, 0.75, 0.373], ["In", 0.2451, 0.5, 0.3719], ["Ga", 0.4969, 0.2456, 0.3687], ["In", 0.7527, 0.0008, 0.3717], ["Ga", 0.4962, 0.7441, 0.3688], ["In", 0.7519, 0.4981, 0.3743], ["Sb", 0.1164, 0.125, 0.3249], ["Sb", 0.3836, 0.375, 0.3249], ["Sb", 0.1164, 0.625, 0.3249], ["Sb", 0.3836, 0.875, 0.3249], ["Sb", 0.6164, 0.125, 0.3249], ["Sb", 0.8836, 0.375, 0.3249], ["Sb", 0.6164, 0.625, 0.3249], ["Sb", 0.8836, 0.875, 0.3249], ["Ga", 0.0, 0.0, 0.2785], ["In", 0.25, 0.25, 0.2785], ["Ga", 0.0, 0.5, 0.2785], ["In", 0.25, 0.75, 0.2785], ["Ga", 0.5, 0.0, 0.2785], ["In", 0.75, 0.25, 0.2785], ["Ga", 0.5, 0.5, 0.2785], ["In", 0.75, 0.75, 0.2785], ["Sb", 0.1164, 0.375, 0.2321], ["Sb", 0.3836, 0.125, 0.2321], ["Sb", 0.1164, 0.875, 0.2321], ["Sb", 0.3836, 0.625, 0.2321], ["Sb", 0.6164, 0.375, 0.2321], ["Sb", 0.8836, 0.125, 0.2321], ["Sb", 0.6164, 0.875, 0.2321], ["Sb", 0.8836, 0.625, 0.2321], ["Ga", 0.0, 0.25, 0.1857], ["In", 0.25, 0.0, 0.1857], ["Ga", 0.0, 0.75, 0.1857], ["In", 0.25, 0.5, 0.1857], ["Ga", 0.5, 0.25, 0.1857], ["In", 0.75, 0.0, 0.1857], ["Ga", 0.5, 0.75, 0.1857], ["In", 0.75, 0.5, 0.1857], ["Sb", 0.1164, 0.125, 0.1393], ["Sb", 0.3836, 0.375, 0.1393], ["Sb", 0.1164, 0.625, 0.1393], ["Sb", 0.3836, 0.875, 0.1393], ["Sb", 0.6164, 0.125, 0.1393], ["Sb", 0.8836, 0.375, 0.1393], ["Sb", 0.6164, 0.625, 0.1393], ["Sb", 0.8836, 0.875, 0.1393], ["Ga", 0.9978, 0.0086, 0.091], ["In", 0.2496, 0.2477, 0.0899], ["Ga", 0.0004, 0.5008, 0.0943], ["In", 0.2583, 0.7409, 0.089], ["Ga", 0.5036, 0.999, 0.0951], ["In", 0.7565, 0.241, 0.0892], ["Ga", 0.5045, 0.4971, 0.0926], ["In", 0.7445, 0.7543, 0.094], ["Sb", 0.1288, 0.3993, 0.0454], ["Sb", 0.3894, 0.1139, 0.0477], ["Sb", 0.1101, 0.8714, 0.0472], ["Sb", 0.4057, 0.6221, 0.0397], ["Sb", 0.5986, 0.356, 0.0478], ["Sb", 0.9082, 0.1411, 0.0377], ["Sb", 0.6236, 0.8893, 0.0474], ["Sb", 0.8706, 0.6147, 0.0515], ["Ga", 0.0133, 0.3285, 0.9875], ["In", 0.2483, 0.9941, 0.0022], ["Ga", 0.9659, 0.7601, 0.0103], ["In", 0.2859, 0.4825, 0.9906], ["Ga", 0.4508, 0.2498, 0.992], ["In", 0.7748, 0.9942, 0.0003], ["Ga", 0.5413, 0.7513, 0.9983], ["In", 0.7577, 0.4631, 0.0084], ["O", 0.9708, 0.0951, 0.6347], ["O", 0.9719, 0.537, 0.5232], ["O", 0.6938, 0.7778, 0.5175], ["O", 0.1976, 0.2125, 0.6582], ["O", 0.7334, 0.8829, 0.6758], ["O", 0.251, 0.4812, 0.9265], ["O", 0.1935, 0.409, 0.6029], ["O", 0.0046, 0.7386, 0.8961], ["Si", 0.616, 0.7507, 0.5546], ["O", 0.3999, 0.5533, 0.8727], ["O", 0.519, 0.5583, 0.6834], ["Zr", 0.0447, 0.1783, 0.6756], ["O", 0.8105, 0.5465, 0.8695], ["Si", 0.7701, 0.7657, 0.9544], ["Zr", 0.383, 0.8555, 0.6521], ["Zr", 0.5976, 0.375, 0.9227], ["O", 0.8565, 0.3265, 0.5664], ["O", 0.6517, 0.392, 0.7174], ["O", 0.6665, 0.714, 0.9742], ["O", 0.8521, 0.9379, 0.603], ["O", 0.488, 0.811, 0.7766], ["O", 0.6813, 0.0574, 0.7963], ["O", 0.402, 0.1907, 0.604], ["Si", 0.6183, 0.1451, 0.7726], ["O", 0.6995, 0.4778, 0.9494], ["Zr", 0.4653, 0.2846, 0.8452], ["O", 0.2836, 0.799, 0.7546], ["O", 0.137, 0.8989, 0.8956], ["Zr", 0.2818, 0.2816, 0.7161], ["Si", 0.4959, 0.5237, 0.8429], ["Zr", 0.958, 0.622, 0.5698], ["O", 0.4892, 0.4441, 0.5488], ["Zr", 0.137, 0.8063, 0.7309], ["Zr", 0.943, 0.753, 0.7963], ["O", 0.6484, 0.2281, 0.585], ["O", 0.017, 0.0826, 0.7176], ["Si", 0.4298, 0.8952, 0.9392], ["O", 0.5335, 0.859, 0.6379], ["O", 0.7854, 0.697, 0.8126], ["Si", 0.5884, 0.519, 0.5362], ["O", 0.0493, 0.7895, 0.6836], ["O", 0.6177, 0.0169, 0.885], ["O", 0.3278, 0.326, 0.9846], ["Si", 0.8194, 0.5763, 0.8243], ["Si", 0.5157, 0.6419, 0.7179], ["O", 0.8413, 0.1497, 0.8843], ["O", 0.9442, 0.5878, 0.8101], ["O", 0.63, 0.6878, 0.7338], ["Si", 0.3638, 0.4622, 0.9043], ["O", 0.2064, 0.1031, 0.9054], ["Zr", 0.7494, 0.4048, 0.5974], ["Si", 0.2128, 0.4184, 0.5566], ["Zr", 0.621, 0.749, 0.7989], ["O", 0.8024, 0.9438, 0.8381], ["O", 0.5057, 0.8092, 0.5512], ["Zr", 0.7937, 0.9927, 0.8942], ["Si", 0.3676, 0.0367, 0.826], ["O", 0.3715, 0.3443, 0.6637], ["O", 0.0532, 0.4106, 0.7784], ["O", 0.4821, 0.9846, 0.8297], ["O", 0.1141, 0.6817, 0.5672], ["O", 0.8351, 0.8968, 0.4845], ["O", 0.7666, 0.2799, 0.6385], ["O", 0.9962, 0.5376, 0.9204], ["O", 0.1301, 0.3076, 0.8533], ["O", 0.3178, 0.3381, 0.5537], ["Zr", 0.1279, 0.7773, 0.6341], ["Zr", 0.6683, 0.9251, 0.6246], ["O", 0.5928, 0.6272, 0.5612], ["O", 0.1358, 0.6426, 0.4874], ["O", 0.3423, 0.1394, 0.7146], ["Zr", 0.8396, 0.4693, 0.919], ["O", 0.3536, 0.3505, 0.8807], ["O", 0.1139, 0.1695, 0.5673], ["O", 0.8988, 0.7803, 0.7434], ["O", 0.6859, 0.9909, 0.5604], ["O", 0.4409, 0.4466, 0.8079], ["O", 0.3054, 0.9404, 0.9359], ["O", 0.4497, 0.5897, 0.7541], ["O", 0.3916, 0.3961, 0.7343], ["O", 0.6164, 0.8349, 0.8452], ["O", 0.0475, 0.1277, 0.7901], ["Si", 0.3807, 0.4876, 0.767], ["Zr", 0.3646, 0.877, 0.5493], ["O", 0.4932, 0.2376, 0.5266], ["O", 0.443, 0.7465, 0.7054], ["O", 0.2403, 0.534, 0.5404], ["Si", 0.2318, 0.982, 0.8972], ["O", 0.4648, 0.8739, 0.8945], ["O", 0.3925, 0.9038, 0.4869], ["O", 0.5932, 0.0743, 0.4846], ["O", 0.5735, 0.5457, 0.4903], ["O", 0.6951, 0.4576, 0.547], ["O", 0.1087, 0.3211, 0.9446], ["O", 0.2408, 0.8039, 0.677], ["Si", 0.4302, 0.3452, 0.5285], ["Si", 0.4436, 0.0728, 0.6086], ["O", 0.5875, 0.2506, 0.7992], ["O", 0.5638, 0.4281, 0.8633], ["O", 0.4048, 0.1664, 0.9472], ["O", 0.5175, 0.0969, 0.7508], ["O", 0.1215, 0.3603, 0.5316], ["Zr", 0.5995, 0.1174, 0.5434], ["O", 0.2892, 0.9751, 0.8549], ["Si", 0.0916, 0.2342, 0.5267], ["O", 0.8234, 0.6634, 0.6757], ["O", 0.5842, 0.259, 0.964], ["O", 0.964, 0.5125, 0.6862], ["O", 0.9266, 0.2805, 0.6857], ["Zr", 0.9836, 0.3938, 0.7224], ["Si", 0.0035, 0.0342, 0.7616], ["O", 0.4084, 0.9376, 0.7187], ["O", 0.8462, 0.8303, 0.9872], ["O", 0.0724, 0.9259, 0.76], ["O", 0.9663, 0.2234, 0.5146], ["O", 0.5609, 0.6191, 0.8257], ["O", 0.7219, 0.8666, 0.7698], ["Si", 0.4006, 0.053, 0.7409], ["O", 0.6054, 0.2321, 0.6701], ["Zr", 0.7664, 0.7733, 0.7126], ["O", 0.7472, 0.8515, 0.9214], ["O", 0.2558, 0.2689, 0.7743], ["O", 0.0061, 0.8507, 0.8352], ["O", 0.9391, 0.9402, 0.9029], ["O", 0.3793, 0.1602, 0.8361], ["Si", 0.8649, 0.0621, 0.6122], ["O", 0.8795, 0.0083, 0.7705], ["O", 0.8141, 0.292, 0.8277], ["O", 0.891, 0.7482, 0.5539], ["Si", 0.9104, 0.5924, 0.6542], ["Zr", 0.2881, 0.286, 0.62], ["Zr", 0.5698, 0.1125, 0.9327], ["Si", 0.6623, 0.1863, 0.6298], ["O", 0.0048, 0.6527, 0.6298], ["O", 0.7476, 0.4972, 0.7986], ["O", 0.5692, 0.0769, 0.6231], ["O", 0.8714, 0.1196, 0.5703], ["Si", 0.8391, 0.2715, 0.8741], ["O", 0.7194, 0.0651, 0.9488], ["O", 0.3905, 0.3819, 0.484], ["Si", 0.1909, 0.6509, 0.5305], ["Zr", 0.1159, 0.5496, 0.7997], ["O", 0.3684, 0.0061, 0.6368], ["Si", 0.8593, 0.2208, 0.5415], ["O", 0.2598, 0.5192, 0.7764], ["O", 0.5528, 0.2335, 0.8888], ["O", 0.4561, 0.0225, 0.5643], ["O", 0.0394, 0.6956, 0.9709], ["O", 0.1643, 0.1858, 0.4928], ["O", 0.0866, 0.6937, 0.7724], ["Zr", 0.8121, 0.883, 0.5459], ["Zr", 0.0988, 0.0073, 0.5652], ["O", 0.3337, 0.0279, 0.7803], ["O", 0.7087, 0.1971, 0.7448], ["Zr", 0.7277, 0.3494, 0.7858], ["O", 0.9865, 0.9649, 0.5269], ["O", 0.1343, 0.5288, 0.8542], ["O", 0.3138, 0.8112, 0.6026], ["O", 0.6955, 0.7988, 0.5882], ["O", 0.8902, 0.3968, 0.9738], ["Zr", 0.1195, 0.2661, 0.7985], ["Si", 0.0204, 0.8613, 0.8821], ["O", 0.4603, 0.451, 0.9358], ["Si", 0.547, 0.9262, 0.864], ["O", 0.7533, 0.0867, 0.6361], ["O", 0.4324, 0.7927, 0.9664], ["O", 0.1859, 0.1357, 0.9858], ["O", 0.5046, 0.9852, 0.9574], ["Zr", 0.247, 0.2142, 0.9447], ["Si", 0.9786, 0.6622, 0.9319], ["Si", 0.4022, 0.8221, 0.743], ["O", 0.0944, 0.9098, 0.6106], ["O", 0.8431, 0.3584, 0.7454], ["O", 0.2299, 0.9641, 0.5444], ["O", 0.9373, 0.3534, 0.8878], ["O", 0.8584, 0.5292, 0.6152], ["Si", 0.7729, 0.9681, 0.7934], ["O", 0.6127, 0.4251, 0.6293], ["O", 0.8482, 0.6628, 0.9409], ["Zr", 0.0966, 0.4155, 0.8936], ["O", 0.2821, 0.7405, 0.5234], ["Zr", 0.7526, 0.2841, 0.6979], ["Zr", 0.5325, 0.4015, 0.6756], ["O", 0.7507, 0.1942, 0.5171], ["O", 0.7498, 0.3365, 0.8998], ["O", 0.1147, 0.3002, 0.7169]]}, "definitions": "The barrier for holes is the channel's valence edge less the insulator's, and that for electrons is the insulator's conduction edge less the channel's. By our own rule, the glass's valence edge passes over one filled level for every 20 anions, which in oxides usually puts it 0.2 to 0.7 eV under the highest, and with nitrogen can put it further. Its conduction edge passes over up to as many empty levels that are spread over fewer than ten atoms.", "notes_on_the_results": {"caveats": ["The channel has next to no gap in this calculation, and any that the real one has would lower the barrier for electrons."]}, "run_times": ["r²SCAN and HSE06 on the channel's crystal in our DFT code (8 atoms): 296 s on 16 vCPUs (Intel Xeon).", "melt, quench and vibrations of the glass with PET-MAD, 6 runs (108 atoms): 3,154 to 3,234 s each on 4 vCPUs (AMD EPYC).", "r²SCAN relaxation of the glass in our DFT code, 6 runs (108 atoms): 109 to 678 s each on 16 vCPUs (AMD EPYC, Intel Xeon).", "levels of the glass in our DFT code, once with HSE06 and twice with dielectric-dependent PBE0, 6 runs (108 atoms): 219 to 726 s each on 16 vCPUs (AMD EPYC, Intel Xeon).", "melt and quench of the insulator on the channel with PET-MAD, 10 runs (274 atoms): 768 to 1,519 s each on 16 vCPUs (AMD EPYC, Intel Xeon).", "r²SCAN relaxation of the stack in our DFT code, 10 runs (274 atoms): 313 to 685 s each on 16 vCPUs (AMD EPYC, Intel Xeon)."]}